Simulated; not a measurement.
{"formula": "GeSi", "space_group": "F-43m", "property": "point defect", "of": {"defect": "Ta on Si's site"}, "method": {"name": "r²SCAN supercell at one k-point, searched from several starting structures in PBEsol, corrected for its size, and set against HSE06's band edges, with the energies of the states that are stable or nearly so from a larger supercell of 128 atoms", "program": "VASP 6.6.1, with our DFT code for the band edges and the permittivity, and pydefect 0.10.1 for the correction", "known_error": "Twenty donors' levels were 0.15 eV from measured ones on average, but the seven deeper than 0.1 eV were 0.4 off and the worst 1.4; formation energies were 0.5 eV off for Schottky and Frenkel pairs, nearly all in halides, and a like calculation of neutral oxygen vacancies was 0.8 eV off; those tests had no larger supercell."}, "notes": ["Where Ta has a partly filled d or f shell, its levels are less sure, since r²SCAN misplaces such a shell.", "Spin–orbit coupling is left out, though it is strong in the 5d shell of Ta, so any level or spin that involves that shell is less sure."], "caution": "Some of these results are doubtful; see the notes after them.", "values": {"host_band_gap_eV": 1.1, "stable_charges": [0, -1], "further_charges_may_be_stable": true, "transition_levels": [{"charges": "0/-1", "above_valence_band_eV": 0.72, "below_conduction_band_eV": 0.38}], "formation_energy_with_fermi_level_at_valence_band_top_eV": {"0": 4.97, "-1": 5.69, "-2": 6.95, "-3": 8.55}, "formation_energy_with_fermi_level_in_mid_gap_eV": 4.97, "growth_for_these_energies": {"favours_the_defect": "most", "chemical_potentials_from_elements_at_0_K_eV": {"Ta": -1.38, "Si": 0.0}, "in_equilibrium_with": ["the phases into which the crystal would decompose, in its place", "elemental Si", "solid TaSi₂ from the Materials Project"]}, "unpaired_electrons": {"0": 1, "-1": 0}}, "structure": {"cell": {"a": 5.545}, "sites": [["Ge", "4a", 0, 0, 0], ["Si", "4c", 0.25, 0.25, 0.25]], "relaxed_in": "r²SCAN", "starting_structure": "a calculated one from the Materials Project"}, "ground_state": {"method": "r²SCAN", "program": "our DFT code", "energy_above_hull_meV_per_atom": 13, "magnetic_order": "none"}, "notes_on_the_results": {"notes": ["Charges from +1 to −3 were calculated, in a supercell of 54 atoms whose images lie 11.8 Å apart. There, at one mean-value k-point, away from Γ, VASP relaxed 24 defect structures with PBEsol, and then, with r²SCAN, the best at each charge that the defect held. A relaxation stops, often at its first step in the second functional, once it is predicted to gain under 4 meV more in the first or 8 meV in the second, and that gain is counted. One that runs out of steps may have up to 50 meV left. The size correction (after Kumagai and Oba) uses a static permittivity of 13.0.", "Aligned by the mean electrostatic potential, HSE06's valence-band top lies 0.20 eV below r²SCAN's, and its conduction-band bottom 0.13 eV above r²SCAN's, whose gap is 0.78 eV with the supercell's settings. Unless it is said below, a deep level stays put while those edges move, so its depth changes by that edge's shift.", "With r²SCAN, VASP also relaxed the states that are stable or nearly so in a larger supercell, of 128 atoms whose images lie 15.7 Å apart, and corrected them likewise. That changed their energies by +0.10 eV at +1, +0.22 eV at 0, +0.23 eV at −1 and +0.10 eV at −2. The results include those changes, while the structures, the relaxation that follows a capture and any other state's energy are the first cell's. Counting from the valence-band top, the first cell alone gave (+1/0) at 0.26 eV; (0/−1) at 0.71 eV. Not all of that is settled. A still larger cell might move (+1/0) and the formation energy by up to as much again, either way.", "It isn't clear whether one of its orbitals shifts with a band edge from r²SCAN to HSE06, which leaves its donor level (between 0.72 and 1.10 eV below the conduction-band bottom) unsettled.", "At a charge of +1, it has 3 Si at 2.55 to 2.58 Å and 6 Ge at 2.59 to 3.00 Å, where Si had 4 Ge at 2.40 Å (of which 1 Ge is now 4.32 Å away), and lies 2.2 Å off the site. At a charge of 0, with one unpaired electron and 64% of the atoms' spin on one Ta, it has 3 Si at 2.52 to 2.56 Å and 6 Ge at 2.62 to 2.95 Å, where Si had 4 Ge at 2.40 Å (of which 1 Ge is now 4.30 Å away), and lies 2.2 Å off the site, and two Ge have formed a bond of 2.86 Å. At a charge of −1, it has 3 Si at 2.45 to 2.57 Å and 6 Ge at 2.60 to 2.95 Å, where Si had 4 Ge at 2.40 Å (of which 1 Ge is now 4.28 Å away), and lies 2.3 Å off the site, and two Ge have formed a bond of 2.84 Å.", "These energies put the crystal 13 meV per atom above its competing phases of other formulas, which is within the functional's error, so it is taken as level with them, which narrows the chemical potentials' range or fixes them.", "At a charge of +1 the defect can capture an electron from the conduction-band bottom, which frees 0.72 eV. Its luminescence isn't settled, since its level (+1/0) turns on whether one of its orbitals moves with a band edge, which is in doubt, so these numbers are only for information. The atoms then move, by 2.1 amu^½ Å in mass-weighted distance, and give 0.08 eV to phonons, so the emission peaks at 0.64 eV. By the forces that set off that motion, the phonons' mean energy is 25 meV, and so the Huang–Rhys factor is 3.2. That makes the band 0.11 eV wide at half its height in the cold, and 0.16 eV at 300 K. The two states' parabolas cross 1.3 eV up, which is the classical barrier to capture without light. Any error in HSE06's gap passes into these energies.", "The energy at a charge of +1 turns on whether one of its orbitals shifts with a band edge from r²SCAN to HSE06, so neither that nor its levels are settled. Whether a charge more positive than 0 is stable isn't known, since that turns on an energy that this method can't give.", "These numbers aren't settled, and are only for information. With the Fermi level at the valence-band top, the formation energy came out at 4.59 eV at a charge of +1. Counted from the valence-band top, the runs put the level (+1/0) at 0.38 eV.", "At a charge of −2 and −3, where it isn't stable, the last carriers may be the band's own, which only so small a cell holds near the defect. Each charge's spin was chosen at a k-point that splits degenerate levels, and in PBEsol unless another came close there, so a higher one may be the true one. At a charge of +1, 0 and −1 it has moved so far that it is really an interstitial beside a vacancy. Only the nearest neighbours are listed, so longer bonds may be left out.", "Another form of this crystal is 5 meV per atom lower, so this one may be unstable to a distortion that this supercell can't hold.", "The functionals r²SCAN and HSE06 agree that this defect can turn negative (an acceptor level), but not on whether it can also turn positive (a donor level): in r²SCAN it is stable at a charge of 0 and −1; in HSE06 at +1, 0 and −1. A level counts here however deep it is, and needn't dope the crystal. In r²SCAN a state at a disputed charge isn't counted, so that difference may not be real. Further charges may be stable in r²SCAN. The one level that can be compared is (0/−1): r²SCAN and HSE06 put it 65% and 73% of the way up their gaps, and differ by 8% of the gap. These results aren't independent: the hybrid starts from r²SCAN's structures and spins and tries no other charge, and r²SCAN takes HSE06's band edges. The defect wasn't calculated in DD-RSH-CAM.", "Across a series of dopants on Si's site in this crystal, r²SCAN, HSE06 and DD-RSH-CAM mostly agree on the trend of the levels that all three give as values. Among 7 dopants, 18 pairs of those levels have the same charges and lie at least 5% of the gap apart in some functional, and all three put 15 of these pairs in the same order. That leaves out any level that one of them doesn't settle, on which they may agree less. On whether a dopant can turn positive, negative, both or neither anywhere in the gap, they agree for 11 of the 14 whose stable charges all three give.", "The remaining notes are on the crystal's structure and ground state.", "At its size, the gap in r²SCAN is typically 20 to 40% too narrow, by our tests, and can be under half the real one."]}, "run_times": {"this_property": ["Our DFT code, r²SCAN single point (2 atoms, 6×6×6 k-mesh): 2 s on 4 vCPUs (AMD EPYC 9R05).", "Our DFT code, HSE06 single point with band energies (2 atoms, 7×7×7 k-mesh, bands at 3 k-points): 6 s on 16 vCPUs (AMD EPYC).", "Our DFT code, r²SCAN single point with band energies (2 atoms, 432 k-points, bands at 4 k-points): 3 s on 4 vCPUs (Intel Xeon 6975P-C).", "Our DFT code, r²SCAN DFPT Γ-point phonons, permittivity and Born charges with their ground state (2 atoms, 7×7×7 k-mesh, 10×10×10 k-mesh for the density and further k-points of its own for the field's response): 12 s on 4 vCPUs (Intel Xeon 6975P-C).", "pydefect, finite-size charge corrections, 32 runs: 1 to 3 s each on 4 vCPUs (AMD EPYC), summing to 65 s.", "Its runs, timed or not, include those on the perfect crystal, and any on an element, but not those behind its hull of competing phases."]}}